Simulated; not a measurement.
{"formula": "La3ThPa2N6", "space_group": "C2/m", "property": "relaxed structure and formation energy", "method": {"name": "r²SCAN", "program": "dft", "known_error": "On compounds of Pa to Cm in our tests, with or without rVV10, it missed over 50 measured formation enthalpies by 0.07 to 0.08 eV per atom and 147 volumes by 2.2% on average. Its competing phases and elements may have used any of our builds. Put on one zero, their energies agreed within 0.13 meV per atom in nine of ten, but about one magnetic run in fifty ended in another state."}, "notes": ["A learned potential took the relaxation's first steps, and DFT finished it. No distortion of lower symmetry was looked for, except any that an order of spins or orbitals brings, so the crystal may be unstable against one.", "The values with spin–orbit coupling rest on a further run, with no atom moved. All the others leave it out. With Pa to Cm we haven't tested the coupling's effect on the formation energy against measurement, and it can differ much between functionals and between programs.", "The hull is built from a list of measured and predicted phases of these elements, in the same method. Most of those were relaxed by a learned potential and then loosely by DFT, which in a few left the potential's cell as it was.", "In our tests the cohesive energies of Th to Cm missed by up to 1 eV per atom.", "The states at the Fermi level are averaged over about 0.1 eV.", "A label such as La1 counts that element's sites, in the structure's order.", "Our list of phases has no other structure of this formula, so none was compared.", "Few compounds of Pa have been made, so a missing competing phase is likelier than usual.", "Thorium and protactinium have no stable isotopes, so this crystal is radioactive.", "DFT can miss strong correlation in the 5f bands of protactinium, so the real states at the Fermi level may be quite different."], "structure": {"cell": {"a": 6.278, "b": 10.865, "c": 6.353, "beta": 109.22}, "sites": [["La", "2a", 0, 0, 0], ["La", "4g", 0, 0.3336, 0], ["Th", "2d", 0, 0.5, 0.5], ["Pa", "4h", 0, 0.1667, 0.5], ["N", "4i", 0.2169, 0, 0.702], ["N", "8j", 0.2433, 0.3249, 0.7048]], "relaxed_in": "r²SCAN", "before_relaxation": {"source": "a calculated one from the Alexandria database", "space_group": "C2/m", "cell": {"a": 6.289, "b": 10.887, "c": 6.349, "beta": 109.25}, "sites": [["La", "2a", 0, 0, 0], ["La", "4g", 0, 0.3336, 0], ["Th", "2d", 0, 0.5, 0.5], ["Pa", "4h", 0, 0.1667, 0.5], ["N", "4i", 0.2177, 0, 0.704], ["N", "8j", 0.2441, 0.3249, 0.7068]]}}, "values": {"formation_energy_eV_per_atom": -1.742, "energy_above_hull_meV_per_atom": 0, "cohesive_energy_eV_per_atom": 6.68, "band_gap_eV": 0.0, "states_at_fermi_level_per_eV_per_atom": 0.36, "unenhanced_sommerfeld_coefficient_mJ_per_K2_per_mol_of_atoms": 0.85, "density_g_per_cm3": 9.7, "volume_Å3_per_atom": 17.05, "magnetic_order": "none", "formation_energy_with_spin_orbit_eV_per_atom": -1.755, "band_gap_with_spin_orbit_eV": 0.0, "states_at_fermi_level_with_spin_orbit_per_eV_per_atom": 0.36, "dimensions_of_bonding": 3, "is_polar": false, "nearest_neighbours_Å": {"Pa–N": 2.37, "Th–N": 2.51, "La–N": 2.66}, "neighbours": {"La1": "6 N (2 at 2.67 and 4 at 2.78 Å), 6 La at 3.62 Å, 4 Pa at 3.66 Å and 2 Th at 3.66 Å [LaN₆ octahedron, angles 81 to 99°]", "La2": "6 N (2 at 2.66, 2 at 2.78 and 2 at 2.79 Å), 6 La (4 at 3.62 and 2 at 3.63 Å), 2 Th at 3.65 Å and 4 Pa at 3.66 Å [LaN₆ octahedron, angles 81 to 99°]", "Th": "6 N (2 at 2.51 and 4 at 2.52 Å), 6 Pa at 3.62 Å and 6 La (4 at 3.65 and 2 at 3.66 Å) [ThN₆ octahedron, angles 82 to 98°]", "Pa": "6 N (2 at 2.37 and 4 at 2.38 Å), 3 Th at 3.62 Å, 3 Pa at 3.62 Å and 6 La at 3.66 Å [PaN₆ octahedron, angles 81 to 96°]", "N1": "2 Pa at 2.37 Å, 1 Th at 2.51 Å and 3 La (1 at 2.67 and 2 at 2.79 Å)", "N2": "2 Pa at 2.38 Å, 1 Th at 2.52 Å and 3 La (1 at 2.66 and 2 at 2.78 Å)"}, "lowest_mixture_of_other_formulas": [{"formula": "LaPaN2", "space_group": "R-3m", "share_of_atoms": 0.5, "formation_energy_eV_per_atom": -1.758, "structure_is_by_analogy": true}, {"formula": "La3Th2PaN6", "space_group": "C2/m", "share_of_atoms": 0.5, "formation_energy_eV_per_atom": -1.721, "structure_is_from": "Alexandria"}], "energy_above_that_mixture_meV_per_atom": -3}, "notes_on_the_results": {"notes": ["Through its 6 N, each La shares edges with 6 La, 2 Th and 4 Pa, and corners with 2 Th and 4 Pa. Through its 6 N, Th shares edges with 6 La and 6 Pa, and corners with 6 La. Through its 6 N, Pa shares edges with 6 La, 3 Th and 3 Pa, and corners with 6 La.", "The formation energy is relative to double hcp La, fcc Th, tetragonal Pa and N₂ molecules.", "The relaxed crystal is itself among the listed phases, one from Alexandria.", "No lower state came from starting with parallel or opposed spins."]}, "run_times": {"relaxation_and_ground_state": ["The learned potential PET-MAD, first guess at the structure, which DFT may not use (12 atoms): 19 s on 4 vCPUs (AMD EPYC).", "r²SCAN single point, 4 runs (12 atoms): from 23 s (192 k-points, light settings) to 39 s (60 k-points, spin-polarised) on 4 vCPUs (Intel Xeon), summing to 1.9 min.", "r²SCAN single point, 9 runs: from 11 s (12 atoms, 180 k-points, spin-polarised, light settings) to 50 s (24 atoms, 96 k-points, spin-polarised, light settings) on 16 vCPUs, summing to 4.0 min.", "r²SCAN relaxation (12 atoms, 192 k-points, 6 steps): 27 s on 16 vCPUs (Intel Xeon).", "r²SCAN single point with band energies (12 atoms, 240 k-points, bands at 306 k-points): 23 s on 16 vCPUs (Intel Xeon).", "r²SCAN single point with density of states (12 atoms, 100 k-points, 800-point k-mesh for the density of states): 23 s on 16 vCPUs (Intel Xeon).", "r²SCAN+SOC single point with density of states (12 atoms, 100 k-points, 800-point k-mesh for the density of states): 2.1 min on 16 vCPUs (Intel Xeon).", "Together these used 2.1 vCPU-hours."]}}